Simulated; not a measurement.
{"formula": "AgMnIrO6", "space_group": "P-31c", "property": "magnetic ground state among collinear orders", "method": {"name": "r²SCAN", "program": "The DFT code, and the DFT code for spin–orbit coupling, in r²SCAN's locally collinear form", "known_error": "On oxides and halides that come out as metals without a U in our tests, it told rightly whether a magnet has a net moment or is an antiferromagnet in 25 of 44, and gave moments to 32 of 38 that have no magnetic order. Its competing phases and elements may have used any of our builds. Put on one zero, their energies agreed within 0.13 meV per atom in nine of ten, but about one magnetic run in fifty ended in another state."}, "notes": ["The moments are spins alone, and a site's is that within a sphere whose radius is about 0.4 of its atom's shortest bond. That holds only a third to three quarters of a 4d or 5d ion's spin.", "The values with spin–orbit coupling rest on a further run, with no atom moved and the spins started along c. All the others leave it out.", "Moments that are too large can reverse the polarisation's sign, as they do in iron.", "In our tests r²SCAN made most magnetic metals' net moments too large, a few by over half. A weak moment can be several times too large, and even a large one may not be real.", "Without a U, r²SCAN can turn an insulating oxide or halide with moments into a metal.", "The magnetic orders were compared without spin–orbit coupling, which is strong on Ir, and can change which is lowest."], "caution": "Some of these results are doubtful; see the notes after them.", "structure": {"cell": {"a": 5.036, "c": 9.296}, "sites": [["Ag", "2b", 0, 0, 0], ["Mn", "2c", "1/3", "2/3", 0.25], ["Ir", "2d", "2/3", "1/3", 0.25], ["O", "12i", 0.0045, 0.3756, 0.1381]], "relaxed_in": "r²SCAN", "starting_structure": "a calculated one from the Alexandria database"}, "values": {"magnetic_order": "ferrimagnetic", "kind_of_order_is_decided_in_this_method": false, "net_moment_μB_per_formula_unit": 0.98, "magnetisation_T": 0.11, "site_moments_μB": {"Mn": 2.39, "Ir": -0.69, "O": -0.11}, "spin_polarisation_at_fermi_level_percent": -42, "with_spin_orbit": {"sizes_of_spin_moments_μB": {"Mn": 2.39, "Ir": 0.6}, "net_spin_moment_μB_per_formula_unit": 1.22}, "without_it_on_the_same_k_points": {"sizes_of_spin_moments_μB": {"Mn": 2.39, "Ir": 0.7}, "net_spin_moment_μB_per_formula_unit": 1.01}, "list_of_orders": [{"order": "the ground state's order (spins opposed in all of the Ir–Mn pairs at 2.89 Å, all at 4.66 Å and none of the Mn–Mn pairs at 5.48 Å)", "energy_meV_per_magnetic_atom": -28}, {"order": "spins opposed in all of the Ir–Mn pairs at 2.89 Å, none at 4.66 Å and all of the Mn–Mn pairs at 5.48 Å", "energy_meV_per_magnetic_atom": -26}, {"order": "spins opposed in half of the Ir–Mn pairs at 2.89 Å, half at 4.66 Å and all of the Mn–Mn pairs at 5.48 Å", "energy_meV_per_magnetic_atom": -18.0}, {"order": "parallel spins", "energy_meV_per_magnetic_atom": 0}]}, "ground_state": {"method": "r²SCAN", "program": "The DFT code, and the DFT code for spin–orbit coupling, in r²SCAN's locally collinear form", "energy_above_hull_meV_per_atom": 50}, "notes_on_the_results": {"notes": ["By their coarse meshes of k-points, the list's energies can be several meV off.", "The polarisation is averaged over about 0.1 eV, and is negative since it favours the minority spin.", "The magnetic order is undecided, since the lowest states are too close to rank with confidence. One of them has opposed spins and no net moment, and the values are for another. Spins are opposed in all of the Ir–Mn pairs at 2.91 Å.", "This is the lowest state found from 23 collinear starts. The list's distances and energies, per Mn or Ir atom, are from rougher runs with fewer k-points, on the structure relaxed from parallel spins. With the two compared states relaxed and with the full k-points, this state lies 36 meV per Mn or Ir atom below parallel spins. The list leaves out further states, from −10.8 up.", "The Ir ions lie on a symmetry axis and, by a rough count from the net moment, may have their d level partly filled. Uniform strains that split it led to no clearly lower state, but no run started from a Jahn–Teller distortion that alternates from ion to ion. So r²SCAN could have missed a gap that needs such a distortion, or an order of the orbitals or charges.", "With spin–orbit coupling, Ir's spin density can point many ways within each atom, and r²SCAN has no unique form for that. The run with it takes the locally collinear form, which follows the spin's direction at each point. The gap and Ir's spin can depend strongly on that choice, and on the code. The projected form, which is the DFT code's default and takes only the spin along one axis, tends to give narrower gaps, and the multicollinear form wider ones. None is known to be the most accurate.", "The integral of the spin density's size, whatever its direction, is 4.36 μB per formula unit with the coupling and 4.57 without it."]}}